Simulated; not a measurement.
{"formula": "BaCuCrS3", "space_group": "Cmcm", "property": "band gap", "method": {"name": "HSE06, without phonons or spin–orbit coupling", "program": "dft", "known_error": "In our tests on 44 magnetic insulators of 3d metals, HSE06 missed the measured gap, mostly an edge of absorption, by 0.7 eV on average, and was usually too wide."}, "notes": ["The least direct gap is taken within one spin.", "HSE06's band edges were sought on its k-mesh, at points where the ground state's bands lie at or near their edges, and where its own levels pointed to a narrower gap. So a place that symmetry doesn't fix is usually taken from those bands, and is only rough.", "HSE06 can open a false gap in a magnetic chalcogenide, pnictide or intermetallic compound of V, Cr, Fe, Co or Ni that is really a metal, or make a real gap far too wide: in one of our tests three times the measured one.", "Coordinates of k are in the reciprocal axes of the conventional cell.", "The remaining notes are on the crystal's structure and ground state.", "r²SCAN can choose the wrong magnetic order, or give one to a crystal that really has none."], "caution": "The crystal's structure or ground state is in some doubt; see the notes after the results.", "values": {"band_gap_eV": 0.81, "gap_type": "indirect", "valence_top_at": "Γ", "conduction_bottom_at": "near k = (0.46, 1, 0)", "least_direct_gap_eV": 1.14, "least_direct_gap_at": "Γ"}, "structure": {"cell": {"a": 3.823, "b": 13.205, "c": 9.531}, "sites": [["Ba", "4c", 0, 0.2518, 0.25], ["Cu", "4c", 0, 0.5327, 0.25], ["Cr", "4a", 0, 0, 0], ["S", "4c", 0, 0.9387, 0.25], ["S", "8f", 0, 0.3799, 0.5446]], "relaxed_in": "r²SCAN", "starting_structure": "a calculated one from the Alexandria database"}, "ground_state": {"method": "r²SCAN", "program": "dft", "energy_above_hull_meV_per_atom": 21, "band_gap_eV": 0.26, "magnetic_order": "ferromagnetic"}, "notes_on_the_results": {"notes": ["Both edges belong to the majority spin.", "The remaining notes are on the crystal's structure and ground state.", "Calculated moments can open a gap as narrow as this crystal's in one that is really a metal, as r²SCAN's do in TaSe₂, though a real gap may also be wider."]}, "run_times": {"this_property": ["HSE06 single point with band energies (12 atoms, 48 k-points, bands at 2 k-points, spin-polarised): 54 s on 16 vCPUs (AMD EPYC).", "PBEsol+U single point, 6 runs (12 atoms, 12 k-points, spin-polarised): 7 to 10 s each on 4 vCPUs (AMD EPYC), summing to 51 s.", "PBEsol+U search for the lowest filling of the orbitals (12 atoms, 12 k-points, spin-polarised, light settings): 6 s on 4 vCPUs (AMD EPYC).", "HSE06 single point with band energies (12 atoms, 48 k-points, bands at 2 k-points, spin-polarised): 3.1 min on 16 vCPUs (AMD EPYC).", "Together these used 68 vCPU-minutes."]}}